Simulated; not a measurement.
{"formula": "MgZnSe2", "space_group": "Pmn2_1", "property": "vacancy", "of": {"defect": "Mg vacancy", "charge": 0}, "method": {"name": "r²SCAN+rVV10 supercell, relaxed in a fixed cell", "program": "dft", "known_error": "In 25 pure metals the vacancy's energy was 0.3 eV from the measured one on average and up to 1.1 eV off, and five vacancies other than O's in compounds with a gap were 0.2 to 1.1 eV too low; no alloy or metallic compound was checked, and of magnetic compounds only two oxides, whose O vacancies were 0.3 and 0.9 eV too high."}, "notes": ["It is in a supercell of 64 atoms that repeats every 11.6 Å.", "In the compound the chemical potential of Mg is at most its element's, and wherever it is lower, the vacancy costs less by as much.", "Only the neutral defect was calculated, though in a crystal with a gap a charged one may cost less.", "The remaining notes are on the crystal's structure and ground state.", "The gap in r²SCAN+rVV10 is typically 20 to 30% too narrow, by our tests."], "values": {"formation_energy_with_its_atom_put_in_its_element_eV": 5.44, "the_same_with_no_atom_moved_eV": 5.56, "element_as": "hcp Mg (space group P6_3/mmc)", "change_of_net_moment_muB": 2.0}, "structure": {"cell": {"a": 4.08, "b": 8.203, "c": 5.783}, "sites": [["Mg", "2a", 0, 0.1315, 0], ["Zn", "2a", 0, 0.6188, 0.004], ["Se", "2a", 0, 0.3832, 0.264], ["Se", "2a", 0, 0.8679, 0.2374]], "relaxed_in": "r²SCAN+rVV10", "starting_structure": "a calculated one from the Alexandria database"}, "ground_state": {"method": "r²SCAN+rVV10", "program": "dft", "energy_above_hull_meV_per_atom": 25, "magnetic_order": "none"}, "notes_on_the_results": {"notes": ["Relaxing moves the nearest atoms: 4 Se by 0.03 to 0.18 Å inwards.", "The crystal's gap in r²SCAN+rVV10 is 2.49 eV, and the vacancy leaves 2.0 empty states about 0.2 eV above the valence band.", "A learned potential (PET-OMat) gave DFT its first guess, and found no other low minimum by pushing the atoms around this vacancy. Four further starting structures for DFT had a new bond between two of the vacancy's anions. Those gave no clearly lower form. Also relaxed: the same site from a starting structure with bonded anions, 0.06 eV higher (its largest move is Se's 1.24 Å and its shortest new contact is Se–Se at 2.43 Å); the same site from a starting structure with bonded anions, 0.10 eV higher (its largest move is Se's 1.09 Å and its shortest new contact is Se–Se at 2.45 Å); the same site from a starting structure with bonded anions, 0.19 eV higher (its largest move is Se's 1.06 Å, its shortest new contact is Se–Se at 2.43 Å and its highest filled level lies about 0.4 eV above the valence band); the same site from a starting structure with bonded anions, 0.22 eV higher. A hybrid might put the form with bonded anions lowest, since a functional without exact exchange favours holes that are spread out. HSE with 34.5% exact exchange and spin–orbit coupling puts the Te–Te pair of CdTe's Cd vacancy 0.52 eV under the tetrahedral form (Kavanagh et al., arXiv:2103.00984)."]}, "run_times": {"this_property": ["The learned potential PET-OMat, relaxations of a supercell with a vacancy (63 atoms, 1 defect position): 27 s on 16 vCPUs (Intel Xeon).", "r²SCAN+rVV10 relaxation in a fixed cell, 7 runs (9 k-points): from 70 s (64 atoms, 4 steps) to 3.3 min (63 atoms, 9 steps) on 16 vCPUs (Intel Xeon), summing to 13 min.", "r²SCAN+rVV10 single point, 16 runs (63 atoms): from 50 s (9 k-points, spin-polarised) to 2.6 min (16 k-points, spin-polarised) on 16 vCPUs, summing to 27 min.", "r²SCAN+rVV10 single point, 2 runs (8 atoms): 12 s (128 k-points) and 13 s (72 k-points) on 4 vCPUs (Intel Xeon Platinum 8488C).", "Together these used 11 vCPU-hours.", "Its runs, timed or not, include those on the perfect crystal, but not any shared ones behind its element's energy."]}}